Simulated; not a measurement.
{"formula": "K3TlI4", "space_group": "I4/mmm", "property": "refractive index and optical absorption", "method": {"name": "r²SCAN+rVV10 by independent particles, moved to HSE06's gap, without excitons, local fields, phonons or spin–orbit coupling", "program": "dft", "known_error": "In our tests on 54 crystals with direct gaps over 1.2 eV, it missed the refractive index measured below the gap by 3% on average, while Abbe numbers were about a quarter too high, and absorption near the edge was often only half the measured."}, "notes": ["If p, d or f levels of Tl and I form a band edge, spin–orbit coupling mixes them, which can shrink the spread between polarisations.", "The onsets share the error of HSE06's gap. In our tests on ten halides of Tl or Pb, HSE06 without spin–orbit coupling missed the measured gap by 0.3 eV on average, either way.", "In our tests on five halides of Tl or Pb, HSE06's gap with the coupling was 0.4 to 1.0 eV narrower than the measured one.", "Coordinates of k are in the reciprocal axes of the conventional cell.", "The remaining notes are on the crystal's structure and ground state.", "Without spin–orbit coupling, the gap in r²SCAN+rVV10 of a halide of Tl or Pb is typically about 10% too narrow.", "With spin–orbit coupling a gap in r²SCAN+rVV10 is usually too narrow, so it needn't be nearer the real one than the gap without."], "caution": "Some of these results are doubtful; see the notes after them.", "structure": {"cell": {"a": 6.99, "c": 13.997}, "sites": [["K", "2a", 0, 0, 0], ["K", "4d", 0, 0.5, 0.25], ["Tl", "2b", 0, 0, 0.5], ["I", "4c", 0, 0.5, 0], ["I", "4e", 0, 0, 0.2497]], "relaxed_in": "r²SCAN+rVV10", "starting_structure": "a calculated one from the Alexandria database"}, "values": {"refractive_index_at_long_wavelengths": 1.9, "electronic_permittivity": 3.61, "refractive_index_at_589_nm": 1.98, "refractive_index_at_589_nm_by_polarisation": {"across c": 2.0, "along c": 1.95}, "birefringence_at_long_wavelengths": 0.031, "birefringence_at_589_nm": 0.05, "abbe_number": 15, "onset_of_direct_absorption_at_1_per_μm_eV": 3.62, "onset_above_band_gap_eV": 0.01, "onset_of_direct_absorption_at_10_per_μm_eV": 3.89, "direct_absorption_at_589_nm_per_μm": 0, "efficiency_of_an_ideal_solar_cell_0.5_μm_thick_by_direct_absorption_percent": 0.8}, "ground_state": {"method": "r²SCAN+rVV10", "program": "dft", "energy_above_hull_meV_per_atom": 5, "magnetic_order": "none"}, "notes_on_the_results": {"notes": ["Every transition is moved up by 0.33 eV, which makes the least direct gap 3.60 eV, as in HSE06. That is also its band gap.", "The transition across r²SCAN+rVV10's least direct gap, at the zone-boundary point k = (0.5, 0.5, 0), is allowed: its Kane energy 2|p|²/m is 2.75 eV, as a mean over polarisations (4.1 across c and 0.00 along c).", "Some polarisation reaches 1 per μm at 3.61 eV, and at 4.28 eV all of them do, a spread of 0.67 eV. By axis, it is first reached at 3.61 eV across c and 4.28 eV along c.", "Up to 11 eV, the mean ε₂, smoothed by 0.1 eV, has peaks of 2.6 at 4.4 eV, 5.3 at 5.6 eV, 5.1 at 7.9 eV and 4.4 at 8.8 eV.", "Spin–orbit coupling, which is left out, narrows the least direct gap by 0.57 eV, and may move the onsets by as much. A solar cell's efficiency could be far from this one."]}, "run_times": {"this_property": ["HSE06 single point with band energies (8 atoms, 16 k-points, bands at 2 k-points): 7 s on 16 vCPUs (AMD EPYC).", "r²SCAN+rVV10 single point with independent-particle optics (8 atoms, 75 k-points, 111 bands, k·p interpolation between the k-points): 25 s on 4 vCPUs (AMD EPYC).", "r²SCAN+rVV10 single point with independent-particle optics (8 atoms, 75 k-points, 1 k-point for the optics, 23 empty bands): 15 s on 4 vCPUs (AMD EPYC).", "Together these used 4.5 vCPU-minutes."]}}